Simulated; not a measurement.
{"formula": "CsPu2F8", "space_group": "C2/m", "property": "refractive index and optical absorption", "method": {"name": "r²SCAN by independent particles, moved to HSE06's gap, without excitons, local fields, phonons or spin–orbit coupling", "program": "dft"}, "notes": ["The remaining notes are on the crystal's structure and ground state.", "A partly filled 5f shell has several states in r²SCAN, and a calculation can end in one that is up to 0.1 eV per atom above the lowest, with another gap and another ranking of the magnetic orders.", "r²SCAN puts the filled 5f levels of plutonium too high and the empty ones too low, so the real gap may be much wider than r²SCAN's, as it was by 1.5 to 2 eV in our tests of three dioxides.", "r²SCAN can choose the wrong magnetic order, or give one to a crystal that really has none."], "caution": "Some of these results are doubtful; see the notes after them.", "structure": {"cell": {"a": 7.148, "b": 11.286, "c": 4.505, "beta": 96.04}, "sites": [["Cs", "2a", 0, 0, 0], ["Pu", "4h", 0, 0.3267, 0.5], ["F", "4g", 0, 0.2762, 0], ["F", "4i", 0.4054, 0, 0.2534], ["F", "8j", 0.1886, 0.1516, 0.5619]], "relaxed_in": "r²SCAN", "starting_structure": "a calculated one from the Alexandria database"}, "values": {"refractive_index_at_589_nm": null, "onset_of_direct_absorption_at_1_per_μm_eV": null}, "ground_state": {"method": "r²SCAN", "program": "dft", "energy_above_hull_meV_per_atom": 0, "magnetic_order": "antiferromagnetic"}, "notes_on_the_results": {"notes": ["The unshifted direct gap is under 0.15 eV. The dipoles grow as one over that gap, and a shift doesn't shrink them, so the absorption near the edge can be far too high. So none of the figures in these notes is given as a value.", "Optical spectrum by independent particles, in the DFT code with r²SCAN, without excitons, local fields, phonons or spin–orbit coupling. Every transition is moved up by 0.26 eV, which makes the least direct gap 0.38 eV, as in HSE06. The band gap in HSE06 is 0.35 eV, and without phonons nothing is absorbed between the two.", "The transition across r²SCAN's least direct gap is forbidden or nearly so: its Kane energy 2|p|²/m is under 0.01 eV. No transition at that point up to 3.0 eV higher has a mean Kane energy of 1 eV. But absorption is strong just above that gap, from transitions at other k-points, so this one doesn't describe the edge, which is given no Kane energy.", "Averaged over polarisations, absorption reaches 1 per μm (10⁴ cm⁻¹) at 0.38 eV, which is 0.03 eV above the band gap of 0.35 eV, and 10 per μm at 0.38 eV. At 589 nm (2.10 eV) it is 0.91 per μm.", "Some polarisation reaches 1 per μm at 0.38 eV, and each has done so by 2.99 eV. But they don't all reach it at once until 4.90 eV, so no spread is given.", "Up to 7 eV, the mean ε₂, smoothed by 0.1 eV, has peaks of 0.23 at 2.2 eV and 0.71 at 5.4 eV.", "With the ions held, the mean permittivity is 9.39 in the static limit, for a long-wave index of 3.07 and a birefringence of 3.092. At 589 nm the mean refractive index is 1.66 (1.57 along b, 1.67 perpendicular to the ab plane and 1.75 along a), with a birefringence of 0.182. That photon's energy lies above the direct gap, so the index there is the real part of a complex one, and can change fast with the wavelength. The mean index rises by 0.0280 from 656 to 486 nm, for an Abbe number of 23.8, which doesn't count, since the crystal absorbs at or near those wavelengths.", "Sunlight (AM1.5G) offers 67.6 mA/cm² above the band gap of 0.35 eV, of which a film 500 nm thick on a mirror, with no reflection at its front, absorbs 22.3. With only the radiative loss of a perfect absorber with that gap, the film's efficiency would be 2.0%.", "The shift exceeds the gap that it corrects, so the strength of the absorption near the edge is uncertain. In a magnet one shift for all transitions is crude, and those within an ion's own shell, which colour many such crystals, are missing. With Pu, spin–orbit coupling could lower the edge by anything from almost nothing to about 1.2 eV, and no value from this spectrum is corrected for that. If p, d or f levels of Pu form a band edge, spin–orbit coupling mixes them, which can brighten a weak or forbidden transition, though not one that parity forbids, and can shrink the spread between polarisations. r²SCAN misplaces the f levels of Pu, so the transitions from or to them are unreliable.", "The remaining notes are on the crystal's structure and ground state.", "The ground state's moments on plutonium are the spins alone, without the orbital moments that spin–orbit coupling brings. The real moments on plutonium, and their order, may be quite different, or they may vanish."], "on_the_method": {"known_error": "Our tests don't cover a spectrum that fails its checks."}}, "run_times": {"this_property": ["HSE06 single point with band energies, 3 runs (22 atoms, 18 k-points, bands at 5 k-points, spin-polarised): 6.6 to 9.0 min each on 16 vCPUs (AMD EPYC), summing to 23 min.", "PBEsol+U single point, 2 runs (22 atoms, 8 k-points, spin-polarised): 23 to 36 s each on 4 vCPUs (Intel Xeon).", "PBEsol+U search for the lowest filling of the orbitals (22 atoms, 8 k-points, spin-polarised, light settings): 1.9 min on 4 vCPUs (Intel Xeon).", "r²SCAN single point with independent-particle optics, 2 runs (22 atoms, 240 k-points, spin-polarised): 76 s (1 k-point for the optics, 74 empty bands) and 15 min (122 empty bands, k·p interpolation between the k-points) on 16 vCPUs (AMD EPYC).", "Together these used 11 vCPU-hours."]}}